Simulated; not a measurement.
{"formula": "LiEuGdS3", "space_group": "C2/m", "property": "relaxed structure and formation energy", "method": {"name": "r²SCAN", "program": "dft", "known_error": "On compounds other than oxides and halides in our tests, it missed measured formation enthalpies by 0.06 eV per atom and volumes by 1.6% on average. Its competing phases and elements may have used any of our builds. Put on one zero, their energies agreed within 0.13 meV per atom in nine of ten, but about one magnetic run in fifty ended in another state."}, "notes": ["A learned potential took the relaxation's first steps, and DFT finished it. No distortion of lower symmetry was looked for, except any that an order of spins or orbitals brings, so the crystal may be unstable against one.", "The hull is built from a list of measured and predicted phases of these elements, in the same method. Most of those were relaxed by a learned potential and then loosely by DFT, which in a few left the potential's cell as it was.", "A label such as S1 counts that element's sites, in the structure's order.", "Our list of phases has no other structure of this formula, so none was compared.", "r²SCAN can make the volume of a compound of divalent Eu 5% too small.", "r²SCAN can choose the wrong magnetic order in a metal."], "caution": "Some of these results are doubtful; see the notes after them.", "structure": {"cell": {"a": 16.961, "b": 3.942, "c": 8.215, "beta": 104.27}, "sites": [["Li", "4i", -0.0014, 0, 0.6982], ["Eu", "4i", 0.3663, 0, 0.9338], ["Gd", "4i", 0.3337, 0, 0.4076], ["S", "2a", 0, 0, 0], ["S", "2d", 0, 0.5, 0.5], ["S", "4i", 0.166, 0, 0.3529], ["S", "4i", 0.176, 0, 0.8265]], "relaxed_in": "r²SCAN", "before_relaxation": {"source": "a calculated one from the Open Quantum Materials Database", "space_group": "C2/m", "cell": {"a": 16.928, "b": 3.932, "c": 8.208, "beta": 104.49}, "sites": [["Li", "4i", 0.0023, 0, 0.7015], ["Eu", "4i", 0.3682, 0, 0.9352], ["Gd", "4i", 0.3336, 0, 0.4081], ["S", "2a", 0, 0, 0], ["S", "2d", 0, 0.5, 0.5], ["S", "4i", 0.1656, 0, 0.3518], ["S", "4i", 0.1761, 0, 0.8256]]}}, "values": {"formation_energy_eV_per_atom": -2.2, "energy_above_hull_meV_per_atom": 0, "cohesive_energy_eV_per_atom": 4.97, "band_gap_eV": 0.0, "states_at_fermi_level_per_eV_per_atom": 0.22, "unenhanced_sommerfeld_coefficient_mJ_per_K2_per_mol_of_atoms": 0.53, "density_g_per_cm3": 5.14, "volume_Å3_per_atom": 22.18, "magnetic_order": "antiferromagnetic", "kind_of_order_is_decided_in_this_method": false, "net_moment_μB_per_formula_unit": 0.0, "dimensions_of_bonding": 3, "is_polar": false, "nearest_neighbours_Å": {"Li–S": 2.47, "Gd–S": 2.73, "Eu–S": 2.95}, "neighbours": {"Li": "5 S at 2.47 to 2.93 Å [distorted LiS₅ trigonal bipyramid]", "Eu": "7 S at 2.95 to 3.13 Å", "Gd": "6 S (3 at 2.73, 1 at 2.77 and 2 at 2.78 Å) [GdS₆ octahedron, angles 86 to 94°]", "S1": "2 Li at 2.47 Å (180° apart) and 4 Eu at 2.95 Å", "S2": "4 Li at 2.56 Å and 2 Gd at 2.73 Å", "S3": "1 Li at 2.72 Å, 3 Gd (1 at 2.77 and 2 at 2.78 Å) and 2 Eu at 3.02 Å", "S4": "2 Gd at 2.73 Å, 1 Li at 2.93 Å and 3 Eu (2 at 3.00 and 1 at 3.13 Å)"}, "shortest_distances_of_other_pairs_Å": {"Li–Li": 3.27, "Li–Gd": 3.73, "Li–Eu": 3.85, "Eu–Eu": 3.94, "Gd–Gd": 3.94}, "lowest_mixture_of_other_formulas": [{"formula": "LiGdS2", "space_group": "R-3m", "share_of_atoms": 0.667, "formation_energy_eV_per_atom": -2.071, "structure_is_from": "the Materials Project"}, {"formula": "EuS", "space_group": "Fm-3m", "share_of_atoms": 0.333, "formation_energy_eV_per_atom": -2.456, "structure_is_from": "the Materials Project"}], "energy_above_that_mixture_meV_per_atom": -1}, "notes_on_the_results": {"notes": ["The states at the Fermi level are averaged over about 0.1 eV. Its bands overlap so little that this average may be what gives it most of them, so they and the Sommerfeld coefficient are only rough.", "Through its 5 S, Li shares edges with 1 Li, 4 Eu and 4 Gd, and corners with 5 Li (Li–S–Li 101 to 180°), 1 Eu and 1 Gd. Through its 7 S, Eu shares faces with 2 Eu, edges with 4 Li, 3 Eu and 4 Gd, and corners with 1 Li, 2 Eu and 4 Gd. Through its 6 S, Gd shares edges with 4 Li, 4 Eu and 4 Gd, and corners with 1 Li, 4 Eu and 1 Gd (Gd–S–Gd 180°).", "The formation energy is relative to bcc Li, distorted bcc Eu (antiferromagnetic in r²SCAN), ferromagnetic hcp Gd and orthorhombic S₈.", "The magnetic order is undecided, since the lowest states are too close to rank with confidence.", "Any gap is under 0.05 eV, as the valence and conduction bands touch or nearly do. r²SCAN puts europium's filled 4f states too high, which often closes a gap. In that functional the crystal's electrons nearly fill whole bands, so the real one may well be a semiconductor."]}, "run_times": {"relaxation_and_ground_state": ["The learned potential PET-OMat, first guess at the structure, which DFT may not use (12 atoms): 10 s on 4 vCPUs (AMD EPYC).", "r²SCAN single point (12 atoms, 36 k-points, spin-polarised): 19 s on 4 vCPUs (Intel Xeon).", "r²SCAN single point, 31 runs (spin-polarised): from 9 s (12 atoms, 160 k-points, light settings) to 63 s (24 atoms, 96 k-points, light settings) on 16 vCPUs, summing to 15 min.", "r²SCAN relaxation (12 atoms, 160 k-points, spin-polarised, 6 steps): 33 s on 16 vCPUs (Intel Xeon).", "r²SCAN single point with band energies, 2 runs (24 atoms, 196 k-points, spin-polarised): 39 s (bands at 26 k-points) and 2.3 min (bands at 157 k-points) on 16 vCPUs.", "Together these used 4.9 vCPU-hours."]}}